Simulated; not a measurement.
{"property": "adsorption energy", "adsorbate": "Hacac", "adsorbate_name": "acetylacetone (enol)", "adsorbate_formula": "C5H8O2", "surface": "bare β-Mo₂N(001)", "series": ["Adsorption of the β-diketones on bare β-Mo₂N(001), changing the end groups", "Adsorption of Hacac on the bare (100) faces of cubic nitrides and carbides, changing the compound"], "definition": "The energy of the slab with one adsorbate, less those of the relaxed clean slab and the free adsorbate, so that a negative one means binding. It has no zero-point, thermal or spin–orbit term.", "method": "Plane-wave PAW DFT, with a dipole correction and Gaussian smearing of 0.2 eV, extrapolated to none. r²SCAN+rVV10 relaxed the slabs at a cutoff of 570 eV with a shifted 2×2 mesh, and their energies are single points with a Γ-centred 3×3 mesh. rev-vdW-DF2 and vdW-DF2 each relaxed the lowest structure and its references again, with no search of its own (so a looser form may be lower in it) and with the slab scaled to its own lattice, at 510 eV (570 for vdW-DF2). The free adsorbate is in a box, at Γ with 0.01 eV of smearing, relaxed from a conformer that the learned potential OrbMol chose. The DFT code's cutoffs are the middle of a smooth edge, and its single points have its search for lower electronic states. The slab's runs have no spin, though r²SCAN+rVV10 would lower the clean one's free energy at this smearing by 0.04 eV by making it magnetic, which is probably an artefact.", "slab": "The slab was cut from the bulk crystal, with 4 atomic layers. The lowest 2 are held at the bulk's places. The best arrangements from annealing with the learned potential PET-MAD-S were at most 0.01 eV lower in DFT. Its cell has 64 Mo and 32 N, and one adsorbate on one side, which is 0.69 per nm².", "search": "The learned potential PET-MAD with D3 and another learned potential proposed poses from 240 starts and 48 further moves. DFT took a few steps in 10 trials, and went on to relax 3. The search was for the whole molecule, and didn't look for its reactions, whose products may lie much lower. Starts were put in contact, so a barrier may lie between the gas and a structure here.", "known_errors": "Against 5 measured energies of small molecules on RuO₂, IrO₂ and TiN, r²SCAN+rVV10 failed our check. It missed them by 0.47 eV on average (41% of their mean), mostly binding too strongly. The other methods' errors in the energies were 31% in rev-vdW-DF2, 17% in vdW-DF2 and 36% in RPBE. Against the RPA on its own structures, on Cu, Ru, Mo and TiN, r²SCAN+rVV10 bound molecules more strongly by 0.42 eV on average (44%, in 38 cases), and atoms and radicals by 0.45 eV (12%, in 17). rev-vdW-DF2 did so by 21% and 13%. In 70 random cases, two searches that were at least as thorough as this one differed by over 0.05 eV in five (by up to 1.2 eV, or about 50%), and in a sixth only one of them found a minimum with the molecule whole. So a lower structure is missed in a few per cent or more. In 25 cases, 1.3 to 2 times the area moved the energy by 0.02 eV on average (1%), and 0.19 at most. On ten metallic faces two more held layers moved CO's and O's energies by 0.06 eV on average (2%), and by 0.13 at most.", "notes": ["The energies here count from a higher, metastable form."], "adsorption_energy_eV": {"r²SCAN+rVV10": -3.0, "rev-vdW-DF2": -2.61, "vdW-DF2": -1.81}, "agreement": "The 3 functionals agree on the sign. They span 1.19 eV, or 40% of r²SCAN+rVV10's value.", "log10_of_the_desorption_rate_per_s": {"about": "Only an estimate, which takes the binding energy for the barrier. Its prefactor of 1e16 per second is assumed, and could be off by two or three powers of ten. Each 0.1 eV of error in the energy is about another, and r²SCAN+rVV10 mostly binds too strongly, so the true rate is probably higher, and may lie outside the range. A reaction may come first.", "150 °C": {"r²SCAN+rVV10": -20, "range_over_the_functionals": [-20, -6]}, "300 °C": {"r²SCAN+rVV10": -10, "range_over_the_functionals": [-10, 0]}}, "in_r²SCAN+rVV10": {"geometry": {"about": "A bond here is a distance within 0.4 Å of the sum of two covalent radii, or 0.3 Å with H.", "binding": "2 of its O are each bonded to 1 Mo of the surface; 3 of its C are each bonded to 1 Mo of the surface.", "bonds_to_the_surface": {"adsorbate O (which had bonds to 1 C) to surface Mo (which had 2 N among its neighbours)": {"ang": [2.07], "bond_index_ICOBI": [0.5]}, "adsorbate C (which had bonds to 2 C and 1 O) to surface Mo (which had 2 N among its neighbours)": {"ang": [2.25], "bond_index_ICOBI": [0.57]}, "adsorbate O (which had bonds to 1 C and 1 H) to surface Mo (which had 3 N among its neighbours)": {"ang": [2.2], "bond_index_ICOBI": [0.36]}, "adsorbate C (which had bonds to 2 C and 1 O) to surface Mo (which had 3 N among its neighbours)": {"ang": [2.38], "bond_index_ICOBI": [0.36]}, "adsorbate C (which had bonds to 2 C and 1 H) to surface Mo (which had 3 N among its neighbours)": {"ang": [2.51], "bond_index_ICOBI": [0.29]}}, "height_of_its_lowest_O_over_the_outermost_Mo_and_N_ang": 1.82, "its_most_changed_bonds_free_and_adsorbed_ang": {"C–O": [[1.312, 1.486], [1.254, 1.385]], "C–C": [[1.376, 1.478], [1.486, 1.511], [1.501, 1.512], [1.426, 1.428]], "O–H": [[1.036, 1.011]]}, "largest_move_in_the_slab_but_for_H_ang": {"N": 0.48}, "shortest_distance_to_its_periodic_images_ang": 5.37}, "parts_of_the_energy_eV": {"straining_the_slab": 0.73, "straining_the_adsorbate": 2.83, "between_its_periodic_images_without_the_slab": 0.0, "joining_the_two_in_those_shapes": -6.56}, "rVV10's_term_within_the_whole_eV": -0.71, "bader_charges_e": {"net_on_the_adsorbate's_atoms": -1.18, "at_its_closest_bonds_before_and_after": {"adsorbate O (which had bonds to 1 C)": [-1.2, -1.16], "surface Mo (which had 2 N among its neighbours)": [0.62, 1.02], "adsorbate O (which had bonds to 1 C and 1 H)": [-1.2, -1.15], "adsorbate C (which had bonds to 2 C and 1 O)": [0.68, 0.19]}}, "dipole_of_the_free_adsorbate_debye": 3.12, "work_function_clean_and_covered_eV": [3.79, 3.71], "d_band_centre_of_the_clean_site_from_the_fermi_level_eV": {"Mo": -0.34}, "other_relaxed_structures": [{"binding": "2 of its O are each bonded to 1 Mo of the surface; 2 of its C are each bonded to 1 Mo of the surface.", "closest_bonds": ["adsorbate O (which had bonds to 1 C) to surface Mo (which had 2 N among its neighbours), 2.13 Å", "adsorbate C (which had bonds to 2 C and 1 O) to surface Mo (which had 2 N among its neighbours), 2.25 Å"], "energy_from_the_same_zero_eV": -2.95}], "structure": {"about": "In Å, from the slab's nearest atom, with z along the outward normal.", "cell_ang": [[12.014, 0.0, 0.0], [0.0, 12.014, 0.0], [0.0, 0.0, 27.0]], "adsorbate": ["C -1.15 -2.18 2.97", "C 0.07 -1.78 2.17", "O 0.20 -0.41 2.02", "C 1.25 -2.59 2.26", "C 2.64 -2.12 2.10", "C 3.63 -2.67 3.10", "O 2.73 -0.64 2.15", "H -1.27 -3.26 3.02", "H -2.05 -1.73 2.53", "H -1.05 -1.79 3.99", "H 1.14 -3.54 2.77", "H 3.38 -2.34 4.12", "H 3.64 -3.76 3.07", "H 4.64 -2.31 2.87", "H 1.78 -0.33 2.28"], "nearest_atoms_of_the_slab": ["Mo 0.00 0.00 0.00", "Mo 3.13 0.07 0.11", "Mo 2.96 -2.88 0.00", "Mo 0.00 -2.98 0.12", "N 1.53 -1.39 -0.11", "N -1.50 -4.46 0.41", "N 4.54 -4.44 0.37", "Mo -3.01 -2.93 -0.03", "N -1.51 1.60 0.36", "Mo 6.03 -2.94 0.07", "Mo -2.99 0.10 0.06", "N -4.48 -1.42 0.38", "N 4.57 1.61 0.41", "Mo 3.04 -5.92 0.06", "Mo 0.02 -5.96 -0.02"]}}, "as_the_other_functionals_relaxed_it": {"rev-vdW-DF2": {"lattice_longer_by_percent": 0.3, "bond_from_its_O_to_Mo_ang": 2.08}, "vdW-DF2": {"lattice_longer_by_percent": 2.9, "bond_from_its_O_to_Mo_ang": 2.14}}, "orbital_levels_from_the_vacuum_eV": {"about": "An empty level within 1.2 eV of the vacuum is left out.", "r²SCAN+rVV10": {"free_adsorbate": {"highest_filled": -6.14, "lowest_empty": -2.11}}}, "runs_below": "They are those on the slab with its adsorbate, and any that ran out of memory. The references' had like inputs, and are left out with their warnings. The first steps were stopped after six on purpose, which the DFT code can call a failure.", "run_times": ["relaxations with a learned potential, and not DFT (111 atoms): 15 s on one shared H100.", "search for poses with the learned potential PET-MAD-S 1.6.0 and D3 (111 atoms): 1,716 s on 16 vCPUs (AMD EPYC).", "r²SCAN+rVV10 first steps from several poses in the DFT code, 3 runs (111 atoms): 539 to 1,145 s each on 8 vCPUs (AMD EPYC).", "r²SCAN+rVV10 relaxation, 3 runs (111 atoms): 555 to 918 s each on 8 vCPUs (Intel Xeon).", "r²SCAN+rVV10 single point, 2 runs (111 atoms): 310 to 580 s each on 16 vCPUs (AMD EPYC).", "rev-vdW-DF2 relaxation (111 atoms): 329 s on 8 vCPUs (AMD EPYC).", "rev-vdW-DF2 single point (111 atoms): 90 s on 16 vCPUs (AMD EPYC).", "vdW-DF2 relaxation (111 atoms): 480 s on 8 vCPUs (AMD EPYC).", "vdW-DF2 single point (111 atoms): 116 s on 16 vCPUs (AMD EPYC)."]}